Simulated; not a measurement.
{"material": "amorphous Hf₇₆Ti₂₄ oxide", "family": "amorphous high-κ oxides", "design": {"base": "Hf", "second": "Ti", "second_percent": 24, "third": null, "third_percent": 0, "fourth": null, "fourth_percent": 0, "nitrogen": 0}, "nominal_atomic_percent": {"Hf": 25.33, "O": 66.67, "Ti": 8.0}, "method": "One cell of this glass, which learned potentials quenched from the melt and DFT then relaxed. One cell's values scatter about the glass's. Springs kept the hot anions from pairing. So fast a quench leaves more disorder than a real glass has, and the composition may really crystallise or unmix. VASP then calculated the cells in r²SCAN+rVV10 at one k-point, without spin. A cell counts as relaxed if no force is over 0.15 eV/Å. A learned potential proposes how the ions follow a strain or a field, and directions in which it slides are pinned. That can leave one cell's modulus a fifth too high. The moduli are Voigt's averages, an upper bound. Neighbours are counted within 1.32 times the cation's usual distance to its three nearest anions, and their means are over the cations. The mean bond length averages each kind of bond's median. The formation energy is from the elements' crystals and molecules, whose runs had their own cutoff and k-meshes, with no correction. The electrons' responses are plain r²SCAN's. The spectrum is of independent electrons on a finer mesh, with the empty bands raised by HSE06's shift. Tauc's line is fitted where α is 30,000 to 200,000 per cm, and no gap is given where it ends well below the cells' lowest transitions. The index is at 633 nm, from ε∞ in a finite field, with that spectrum's dispersion.", "check_against_measurements": {"summary": "Against measurements on dense films and bulk glasses of oxides and oxynitrides, this method's mean error, and its root-mean-square error in a change, were: density 1% low and 5% (45 cases); Young's modulus 18% low and 21% (29 cases); index 1% high and 3% (34 cases); dielectric constant κ 3% low and 37% (76 cases); Tauc gap 13% low and 23% (31 cases, and 1 with no value). Over amorphous materials of all sorts, they were 1% high and 2% for 50 bond lengths, and 1% high and 13% for 53 coordination numbers. No formation energy or thermal conductivity was compared.", "properties": {"density": {"bar": "met", "least_change_taken_as_resolved": "12%"}, "Young's modulus": {"bar": "missed, with an error in a change of 21% (23% among films), against a bar of 11% and 64% for predicting no change", "least_change_taken_as_resolved": "26%"}, "refractive index": {"bar": "missed, with an error in a change of 4.1% among films, against a bar of 3.5% and 19% for predicting no change", "least_change_taken_as_resolved": "7%"}, "dielectric constant κ": {"bar": "missed, with an error in a change of 37% (45% among films), against a bar of 15% and 90% for predicting no change", "least_change_taken_as_resolved": "57%"}, "Tauc gap": {"bar": "missed, with an error in a change of 23%, against a bar of 9% and 39% for predicting no change", "least_change_taken_as_resolved": "26%"}, "mean bond length": {"bar": "missed, with an error in a change of 2.7% among films, against a bar of 2% and 22% for predicting no change", "least_change_taken_as_resolved": "4%"}, "mean coordination number": {"bar": "missed, with an error in a change of 13% (15% among films), against a bar of 10% and 69% for predicting no change", "least_change_taken_as_resolved": "17%"}}}, "atoms_in_the_cell": {"Hf": 25, "O": 66, "Ti": 8}, "density_g_per_cm3": 8.148, "youngs_modulus_gpa": 152.352, "mean_coordination": 6.333, "mean_bond_length_angstrom": 2.074, "formation_energy_ev_per_atom": -3.633, "static_dielectric_constant": 17.873, "refractive_index": 2.144, "tauc_gap_ev": 4.483, "bulk_modulus_gpa": 122.732, "shear_modulus_gpa": 58.909, "electronic_dielectric_constant": 4.438, "hse06_gap_between_levels_at_gamma_ev": 4.654, "failures": [], "structure_from_the_learned_potential": {"cubic_cell_side_angstrom": 10.647, "positions_angstrom": {"Hf": [[9.658, 0.467, 8.898], [4.685, 6.255, 7.717], [0.305, 3.05, 4.117], [3.165, 4.286, 4.074], [1.692, 0.862, 5.912], [7.975, 3.936, 8.554], [7.533, 8.504, 2.171], [2.84, 3.409, 0.847], [2.548, 3.951, 7.273], [1.002, 5.948, 9.218], [8.223, 6.606, 5.859], [7.993, 7.865, 8.838], [6.989, 0.557, 0.209], [10.208, 2.899, 0.569], [4.837, 9.49, 8.087], [4.145, 9.572, 0.572], [4.418, 9.872, 4.891], [2.127, 0.622, 2.397], [2.287, 1.058, 9.212], [5.552, 6.142, 0.629], [5.259, 1.685, 3.171], [7.718, 9.969, 5.486], [5.905, 4.104, 5.465], [1.081, 5.923, 2.076], [8.129, 4.117, 3.044]], "O": [[10.645, 2.049, 6.072], [0.149, 10.477, 1.929], [7.224, 8.151, 4.324], [9.321, 2.406, 2.456], [2.993, 5.569, 8.707], [3.265, 2.979, 9.442], [9.434, 9.44, 4.169], [9.21, 2.48, 8.142], [0.936, 7.609, 8.051], [6.11, 1.794, 1.411], [10.071, 6.849, 5.224], [9.327, 7.714, 1.606], [9.052, 4.306, 10.243], [8.075, 9.799, 9.39], [8.142, 10.461, 2.001], [10.636, 9.604, 10.047], [5.904, 9.797, 6.448], [1.131, 4.456, 0.177], [9.251, 3.744, 4.786], [2.222, 9.439, 1.301], [6.545, 2.661, 9.375], [0.764, 4.547, 7.851], [6.095, 0.129, 4.232], [1.164, 4.861, 3.854], [4.249, 7.972, 4.455], [4.846, 4.044, 7.484], [4.549, 2.812, 4.946], [2.91, 1.222, 0.534], [8.829, 1.432, 10.546], [7.378, 3.33, 6.611], [3.432, 10.293, 6.684], [7.311, 7.236, 0.131], [1.152, 7.106, 0.391], [8.487, 1.075, 4.65], [5.923, 7.207, 2.362], [2.907, 5.145, 2.092], [2.581, 1.922, 7.411], [1.134, 2.608, 1.965], [4.972, 5.19, 3.828], [0.907, 0.021, 7.829], [2.023, 2.992, 5.258], [5.269, 0.03, 9.687], [8.608, 0.371, 7.023], [7.324, 5.117, 1.438], [5.94, 5.373, 9.283], [4.326, 7.622, 0.175], [5.976, 7.83, 8.423], [2.969, 9.74, 9.22], [9.553, 6.748, 9.662], [0.631, 0.992, 3.966], [1.288, 9.225, 5.725], [3.5, 2.635, 2.668], [4.697, 4.259, 0.486], [4.188, 10.526, 2.432], [5.949, 6.236, 6.09], [3.584, 7.928, 7.455], [6.712, 3.009, 3.798], [9.85, 5.017, 1.964], [2.974, 0.507, 4.351], [8.206, 5.801, 7.671], [8.273, 8.378, 6.837], [3.332, 5.254, 5.925], [7.433, 5.515, 4.324], [0.551, 1.748, 9.85], [1.021, 7.705, 3.05], [6.182, 9.485, 1.036]], "Ti": [[0.475, 8.843, 0.882], [8.872, 2.135, 6.216], [5.06, 3.65, 9.354], [0.199, 8.285, 4.543], [9.477, 0.493, 3.066], [8.814, 6.058, 0.6], [5.624, 6.869, 4.157], [1.924, 8.933, 7.556]]}}, "structure_relaxed_by_dft": {"cubic_cell_side_angstrom": 10.634, "positions_angstrom": {"Hf": [[9.674, 0.533, 8.905], [4.673, 6.229, 7.707], [0.303, 3.068, 4.147], [3.179, 4.227, 4.053], [1.684, 0.844, 5.904], [7.922, 3.993, 8.577], [7.532, 8.72, 2.491], [2.847, 3.377, 0.844], [2.56, 3.898, 7.264], [1.006, 5.916, 9.208], [8.16, 6.619, 5.868], [8.007, 7.874, 8.819], [7.029, 0.54, 0.177], [10.186, 2.962, 0.575], [4.797, 9.466, 8.032], [4.221, 9.55, 0.584], [4.427, 9.84, 4.792], [2.128, 0.621, 2.4], [2.265, 1.04, 9.214], [5.578, 6.092, 0.658], [5.317, 1.66, 3.132], [7.704, 9.998, 5.577], [5.881, 4.061, 5.461], [1.09, 5.879, 2.07], [8.121, 4.145, 3.043]], "O": [[0.017, 2.075, 6.09], [0.186, 10.39, 2.032], [7.123, 8.099, 4.536], [9.334, 2.443, 2.486], [2.979, 5.543, 8.693], [3.23, 2.957, 9.427], [9.201, 9.385, 4.03], [9.195, 2.546, 8.136], [0.939, 7.571, 8.035], [6.096, 1.791, 1.358], [9.994, 6.861, 5.151], [9.073, 7.719, 1.681], [9.057, 4.366, 10.204], [8.121, 9.819, 9.402], [8.204, 10.589, 1.919], [0.067, 9.7, 10.081], [5.852, 9.967, 6.415], [1.154, 4.467, 0.203], [9.236, 3.765, 4.816], [2.274, 9.434, 1.277], [6.542, 2.622, 9.34], [0.77, 4.508, 7.852], [6.204, 10.605, 4.054], [1.186, 4.854, 3.865], [4.241, 7.94, 4.415], [4.812, 3.983, 7.47], [4.568, 2.718, 4.92], [2.925, 1.199, 0.53], [8.828, 1.514, 10.53], [7.375, 3.4, 6.625], [3.36, 10.162, 6.585], [7.237, 7.041, 10.534], [1.12, 7.089, 0.414], [8.519, 1.081, 4.693], [6.069, 7.216, 2.382], [2.925, 5.108, 2.097], [2.643, 1.858, 7.397], [1.143, 2.589, 1.963], [4.987, 5.127, 3.78], [0.896, 0.036, 7.819], [2.049, 2.957, 5.256], [5.3, 10.587, 9.671], [8.599, 0.431, 7.071], [7.29, 5.072, 1.44], [5.9, 5.301, 9.245], [4.359, 7.603, 0.23], [5.966, 7.837, 8.323], [2.975, 9.723, 9.173], [9.583, 6.837, 9.697], [0.6, 1.014, 3.977], [1.118, 9.231, 5.699], [3.525, 2.58, 2.653], [4.688, 4.225, 0.472], [4.203, 10.485, 2.47], [5.929, 6.162, 6.081], [3.551, 7.878, 7.453], [6.739, 2.982, 3.801], [9.84, 5.008, 1.951], [2.926, 0.451, 4.33], [8.182, 5.87, 7.715], [8.312, 8.413, 6.837], [3.373, 5.19, 5.899], [7.422, 5.523, 4.31], [0.56, 1.828, 9.84], [0.936, 7.706, 2.99], [6.242, 9.474, 1.1]], "Ti": [[0.557, 8.865, 0.9], [8.881, 2.21, 6.251], [5.039, 3.587, 9.337], [0.089, 8.304, 4.464], [9.464, 0.562, 3.089], [8.757, 6.149, 0.601], [5.62, 6.811, 4.128], [1.9, 8.909, 7.512]]}}, "run_times": ["melt and quench on the learned potential PET-MAD-S 1.6, 6 runs (99 to 102 atoms): 7,984 to 8,652 s each on 4 vCPUs (AMD EPYC).", "r²SCAN+rVV10 relaxation in VASP, 6 runs (99 to 102 atoms): 374 to 1,021 s each on 16 vCPUs (AMD EPYC, Intel Xeon).", "r²SCAN response to a field in VASP, 4 runs (99 to 102 atoms): 956 to 2,204 s each on 16 vCPUs (AMD EPYC, Intel Xeon).", "r²SCAN+rVV10 force constants in VASP, 4 runs (99 to 102 atoms): 740 to 1,747 s each on 16 vCPUs (AMD EPYC, Intel Xeon).", "r²SCAN+rVV10 elastic constants in VASP, 6 runs (99 to 102 atoms): 1,173 to 2,458 s each on 16 vCPUs (AMD EPYC, Intel Xeon).", "HSE06 levels in VASP, 4 runs (99 to 102 atoms): 217 to 333 s each on 16 vCPUs (AMD EPYC, Intel Xeon).", "r²SCAN optical spectrum in VASP, 4 runs (99 to 102 atoms): 573 to 1,189 s each on 16 vCPUs (AMD EPYC, Intel Xeon)."]}